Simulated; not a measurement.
{"material": "amorphous Sb₉Ge₈Te₈₃", "nominal_atomic_percent": {"Ge": 8.0, "Sb": 9.0, "Te": 83.0}, "how_its_cells_were_made": "A learned potential (a NEP) cooled 6 melts of about 100 atoms (starting temperature 1200 K) at 0.7 K/ps, under 0.3 GPa, and another, PET-MAD, annealed them. VASP, in r²SCAN+rVV10 without spin, then relaxed each glass's atoms and volume at 0 K. The melts were cooled under a load, which was chosen to bring six trial glasses near their measured densities. So fast a quench leaves more disorder than a real glass has, and the composition may really crystallise or unmix.", "cell": "Number 2 of 6. One cell's values scatter about the glass's.", "atoms_in_the_cell": {"Ge": 8, "Sb": 8, "Te": 81}, "structure": {"method": "A learned potential's quench, last relaxed in r²SCAN+rVV10 by our DFT code.", "cubic_cell_side_angstrom": 15.157, "positions_angstrom": {"Ge": [[10.67, 1.07, 5.11], [13.66, 3.32, 5.36], [6.64, 12.01, 7.46], [6.07, 14.97, 1.57], [7.96, 6.93, 9.01], [4.99, 11.76, 11.24], [5.8, 4.51, 10.9], [0.72, 3.59, 13.21]], "Sb": [[0.51, 7.76, 5.19], [8.3, 5.98, 2.93], [12.1, 13.34, 13.95], [14.71, 13.82, 2.11], [7.57, 13.02, 13.94], [13.33, 0.84, 8.07], [0.53, 8.63, 11.51], [12.51, 6.41, 3.17]], "Te": [[11.21, 2.38, 14.24], [13.2, 10.5, 4.9], [6.4, 2.64, 4.81], [5.84, 10.84, 13.53], [3.3, 2.05, 0.27], [11.37, 15.01, 10.91], [7.64, 1.81, 0.91], [1.84, 0.27, 6.02], [4.17, 9.6, 6.12], [15.03, 5.14, 9.4], [14.38, 9.22, 8.22], [1.84, 5.36, 11.46], [14.95, 3.74, 2.75], [8.65, 4.62, 5.46], [9.19, 14.66, 3.69], [14.13, 0.98, 11.17], [11.71, 6.03, 0.05], [10.78, 3.34, 3.69], [13.5, 3.65, 11.66], [9.91, 9.57, 1.19], [0.43, 11.72, 4.95], [9.11, 5.46, 14.48], [3.58, 12.26, 1.8], [6.2, 3.83, 2.26], [6.45, 3.01, 12.95], [2.92, 9.79, 3.64], [4.91, 14.38, 11.2], [9.2, 7.76, 11.17], [5.46, 1.93, 8.09], [7.48, 11.01, 5.18], [2.39, 1.69, 2.95], [1.8, 6.76, 7.77], [13.1, 12.07, 10.1], [0.46, 6.8, 0.62], [5.89, 6.92, 4.04], [7.81, 14.18, 8.13], [1.96, 1.4, 11.94], [2.51, 11.16, 11.17], [2.89, 4.81, 14.75], [6.98, 10.61, 9.78], [10.32, 8.31, 3.68], [5.25, 8.88, 2.17], [13.32, 6.97, 11.86], [5.51, 7.87, 8.93], [14.26, 8.56, 2.52], [0.05, 13.44, 9.01], [2.09, 5.75, 3.84], [12.24, 8.44, 13.97], [9.9, 10.05, 7.84], [13.17, 0.35, 5.15], [0.56, 2.37, 7.33], [13.36, 6.28, 5.95], [14.58, 0.29, 14.93], [7.83, 7.91, 0.27], [1.67, 8.68, 14.15], [10.25, 15.14, 15.15], [5.59, 5.7, 14.54], [11.39, 8.83, 9.85], [11.89, 3.36, 8.01], [4.81, 0.33, 3.88], [9.9, 12.31, 4.98], [1.32, 14.15, 13.25], [3.18, 4.84, 6.28], [4.22, 14.34, 14.97], [9.88, 11.45, 13.4], [7.67, 4.33, 9.08], [3.67, 3.67, 9.54], [8.86, 12.81, 10.44], [12.78, 2.07, 1.85], [5.5, 6.95, 11.81], [1.02, 11.78, 0.86], [7.45, 12.71, 1.63], [12.54, 12.12, 1.34], [3.6, 15.05, 8.46], [4.09, 12.39, 7.0], [9.76, 1.66, 7.47], [10.11, 2.28, 11.5], [9.27, 7.51, 6.85], [7.55, 0.88, 11.47], [14.2, 10.95, 12.42], [1.23, 10.92, 7.84]]}}, "density": {"method": "The volume that VASP's r²SCAN+rVV10 gave after the learned potential's quench.", "known_error": "It was about 4% under the measured density in 32 chalcogenide glasses and films.", "g_per_cm3": 5.67}, "thermal_conductivity": {"method": "Calculated by the harmonic theory of Allen and Feldman, in r²SCAN+rVV10 without spin, by our plane-wave PAW DFT code. That relaxed the cell's atoms again at its volume, to 0.003 eV/Å, and found its force constants by perturbation theory, at 300 eV and Γ. They were interpolated to 4×4×4 wavevectors, with the long-ranged forces of the Born charges. A mode's diffusivity sums its couplings to the others by the heat flux, and we gave that sum's delta function a Gaussian's standard deviation of 0.26 meV, which is four spacings of the lower half of the modes. The modes have Bose–Einstein statistics, and the structure is frozen at every temperature. Anharmonicity, the long free paths of sound waves, any electrons' heat and a film's interfaces are left out.", "known_error": "It usually reads low, and it failed its check on changes. For about 35 chalcogenide glasses and films at room temperature, it gave a median of about 0.75 of the measured value, and 0.6 to 1.15 for eight in ten. Most bulk selenides read about 0.7, as did Ge₂Sb₂Te₅, the best-measured film, while one laboratory's films and two Te-rich glasses mostly read high. It followed the changes among bulk Ge–Ga–Se glasses, but among like tellurides it did worse than assuming none. Other temperatures are unchecked, and many such glasses soften or crystallise below 600 K.", "cautions": ["Some of these results are doubtful; see the notes after them."], "at_300_k_w_per_m_k": 0.153, "along_x_y_and_z_at_300_k_w_per_m_k": [0.165, 0.146, 0.149], "by_temperature_w_per_m_k": {"100 K": 0.145, "150 K": 0.15, "200 K": 0.152, "250 K": 0.153, "300 K": 0.153, "400 K": 0.154, "500 K": 0.154, "600 K": 0.154}, "notes_on_the_results": {"cautions": ["In this cell, some interpolated modes away from Γ are imaginary, and are left out.", "In this cell, halving or doubling the Gaussian changes the value at 100 K by 10%."]}}, "dielectric_response": {"method": "Perturbation theory in r²SCAN+rVV10 by our DFT code, on one shifted k-point, with the ions' part from the harmonic modes at Γ. One soft mode can dominate that part in a cell.", "known_error": "These weren't checked against measurements, and defect levels in a quenched cell's gap can inflate them. In 99 chalcogenide cells the electronic constant was a median 6% above that of a method in VASP, and the static one 9%. In this cell, the program warned that the k-points may be too few for this response.", "electronic_dielectric_constant": 20.9, "static_dielectric_constant": 56.3, "mean_born_charges_e": {"Ge": 2.39, "Sb": 3.43, "Te": -0.57}}, "run_times": ["r²SCAN+rVV10 relaxation, perturbation theory with a field and Allen–Feldman sums in our DFT code (97 atoms): 3,229 s on 16 vCPUs (AMD EPYC)."]}